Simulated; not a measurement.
{"formula": "Mn2V3Te8", "space_group": "C2/m", "property": "relaxed structure and formation energy", "method": {"name": "r²SCAN+rVV10", "program": "dft"}, "notes": ["A learned potential took the relaxation's first steps, and DFT finished it. No distortion of lower symmetry was looked for, except any that an order of spins or orbitals brings, so the crystal may be unstable against one.", "The values with spin–orbit coupling rest on a further run, with no atom moved and the spins started along c. All the others leave it out.", "The hull is built from a list of measured and predicted phases of these elements, in the same method. Most of those were relaxed by a learned potential and then loosely by DFT, which in a few left the potential's cell as it was.", "In our tests the cohesive energies of 22 transition metals missed by 0.4 eV per atom on average, and a compound carries its elements' errors in proportion.", "The states at the Fermi level are averaged over about 0.1 eV.", "A label such as V1 counts that element's sites, in the structure's order.", "The formation energy is relative to antiferromagnetic δ-Mn (lower in r²SCAN+rVV10 than its usual form), bcc V and trigonal Te.", "Our list of phases has no other structure of this formula, so none was compared.", "r²SCAN+rVV10 can give a metal moments that are too large, or that the real one lacks, and can choose the wrong order."], "structure": {"cell": {"a": 13.767, "b": 7.684, "c": 6.716, "beta": 108.46}, "sites": [["Mn", "4i", 0.2541, 0, 0.4872], ["V", "2a", 0, 0, 0], ["V", "4h", 0, 0.2291, 0.5], ["Te", "4i", 0.131, 0, 0.7593], ["Te", "4i", 0.3874, 0, 0.2624], ["Te", "8j", 0.1241, 0.2475, 0.2505]], "relaxed_in": "r²SCAN+rVV10", "before_relaxation": {"source": "a calculated one from the Alexandria database", "space_group": "C2/m", "cell": {"a": 13.783, "b": 7.705, "c": 6.727, "beta": 108.25}, "sites": [["Mn", "4i", 0.2543, 0, 0.4849], ["V", "2a", 0, 0, 0], ["V", "4h", 0, 0.2244, 0.5], ["Te", "4i", 0.1325, 0, 0.7613], ["Te", "4i", 0.3889, 0, 0.268], ["Te", "8j", 0.1249, 0.2471, 0.2517]]}}, "values": {"formation_energy_eV_per_atom": -0.451, "energy_above_hull_meV_per_atom": 102, "cohesive_energy_eV_per_atom": 3.66, "band_gap_eV": 0.0, "states_at_fermi_level_per_eV_per_atom": 0.46, "unenhanced_sommerfeld_coefficient_mJ_per_K2_per_mol_of_atoms": 1.09, "density_g_per_cm3": 6.32, "volume_Å3_per_atom": 25.92, "magnetic_order": "ferromagnetic", "kind_of_order_is_decided_in_this_method": true, "net_moment_μB_per_formula_unit": 13.37, "formation_energy_with_spin_orbit_eV_per_atom": -0.451, "band_gap_with_spin_orbit_eV": 0.0, "states_at_fermi_level_with_spin_orbit_per_eV_per_atom": 0.47, "dimensions_of_bonding": 3, "is_polar": false, "nearest_neighbours_Å": {"Mn–Te": 2.72, "V–Te": 2.72}, "neighbours": {"Mn": "6 Te at 2.72 to 2.86 Å [MnTe₆ octahedron, angles 87 to 96°]", "V1": "6 Te (4 at 2.75 and 2 at 2.78 Å) [VTe₆ octahedron]", "V2": "6 Te (2 at 2.72, 2 at 2.75 and 2 at 2.78 Å) [VTe₆ octahedron, angles 83 to 99°]", "Te1": "3 V (2 at 2.72 and 1 at 2.78 Å) and 1 Mn at 2.86 Å", "Te2": "1 Mn at 2.72 Å and 2 V at 2.78 Å", "Te3": "2 V at 2.75 Å and 2 Mn at 2.75 and 2.79 Å"}, "shortest_distances_of_other_pairs_Å": {"V–V": 3.52, "Mn–Mn": 3.85, "Mn–V": 3.94}, "lowest_mixture_of_other_formulas": [{"formula": "VTe2", "space_group": "Pa-3", "share_of_atoms": 0.692, "formation_energy_eV_per_atom": -0.547, "structure_is_by_analogy": true}, {"formula": "MnTe", "space_group": "P4/nmm", "share_of_atoms": 0.308, "formation_energy_eV_per_atom": -0.568, "structure_is_from": "our own calculations"}], "energy_above_that_mixture_meV_per_atom": 102, "lower_form_from_the_search_of_magnetic_orders": {"space_group": "Cm", "cell": {"a": 13.749, "b": 7.663, "c": 6.736, "beta": 108.09}, "sites": [["Mn", "2a", 0, 0, 0], ["Mn", "2a", 0.4917, 0, 0.0203], ["V", "2a", 0.7445, 0, 0.5288], ["V", "4b", 0.2401, 0.2721, 0.9659], ["Te", "2a", 0.1247, 0, 0.7485], ["Te", "2a", 0.3502, 0, 0.2198], ["Te", "2a", 0.6035, 0, 0.7233], ["Te", "2a", 0.8633, 0, 0.244], ["Te", "4b", 0.1268, 0.2559, 0.2422], ["Te", "4b", 0.3737, 0.2528, 0.7457]]}}, "notes_on_the_results": {"notes": ["Through its 6 Te, Mn shares edges with 2 Mn and 5 V, and corners with 3 V. Through its 6 Te, V1 shares edges with 2 Mn and 4 V, and corners with 6 Mn. Through its 6 Te, V2 shares edges with 4 Mn and 4 V.", "The search of magnetic orders also led to another form, with space group Cm and 25.95 Å³ per atom, which is 8 meV per atom lower, and which the energy above the hull doesn't count. That form is ferromagnetic, with moments of up to 4.06 μB within atomic spheres.", "Neighbours in that form: Mn1 and Mn2 have 6 Te at 2.69 to 2.88 Å [MnTe₆ octahedron, angles 82 to 102°]. V1 and V2 have 6 Te at 2.66 to 2.88 Å [VTe₆ octahedron, angles 82 to 101°]. Te1 and Te2 have 2 V at 2.75 to 2.82 Å and 1 Mn at 2.69 to 2.76 Å. Te3 has 3 V (1 at 2.66 and 2 at 2.71 Å) and 1 Mn at 2.88 Å. Te4 has 3 V (2 at 2.73 and 1 at 2.88 Å) and 1 Mn at 2.86 Å. Te5 and Te6 have 2 Mn at 2.73 to 2.82 Å and 2 V at 2.70 to 2.81 Å. The shortest V–V distance is 3.44 Å, Mn–Mn 3.84 Å and Mn–V 3.92 Å.", "The other values and the later notes are of the crystal, and not of that form.", "The MnTe in the mixture lies 12 meV per atom below its usual form, which is in space group P6_3/mmc (COD 1537607)."], "on_the_method": {"known_error": "On compounds with a large volume per atom in our tests, it missed measured formation enthalpies by 0.06 eV per atom and volumes by 1.7% on average. Its competing phases and elements may have used any of our builds. Put on one zero, their energies agreed within 0.13 meV per atom in nine of ten, but about one magnetic run in fifty ended in another state."}}, "run_times": {"relaxation_and_ground_state": ["The learned potential PET-OMat, first guess at the structure, which DFT may not use (13 atoms): 8 s on 4 vCPUs (AMD EPYC).", "r²SCAN+rVV10 single point (13 atoms, 30 k-points, spin-polarised): 14 s on 4 vCPUs (AMD EPYC).", "r²SCAN+rVV10 single point, 31 runs (spin-polarised): from 9 s (13 atoms, 144 k-points, light settings) to 88 s (26 atoms, 160 k-points) on 16 vCPUs, summing to 19 min.", "r²SCAN+rVV10 relaxation, 4 runs (spin-polarised): from 61 s (13 atoms, 135 k-points, 6 steps) to 2.0 min (26 atoms, 64 k-points, 11 steps) on 16 vCPUs, summing to 5.6 min.", "r²SCAN+rVV10 single point with band energies (13 atoms, 320 k-points, bands at 220 k-points, spin-polarised): 46 s on 16 vCPUs (AMD EPYC).", "r²SCAN+rVV10 single point with density of states (13 atoms, 60 k-points, 480-point k-mesh for the density of states, spin-polarised): 15 s on 16 vCPUs (AMD EPYC).", "r²SCAN+rVV10+SOC single point with density of states (13 atoms, 60 k-points, 480-point k-mesh for the density of states): 2.2 min on 16 vCPUs (Intel Xeon).", "Together these used 7.4 vCPU-hours."]}}